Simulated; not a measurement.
{"conductor": "NiSi (MnP type)", "space_group": "Pnma (62)", "shape": "a free-standing wire along [010]", "atoms_in_the_bare_cut's_repeat": "Ni4Si4", "nominal_diameter_nm_at_r²SCAN's_lattice": 0.6, "series": ["The wires of NiSi (MnP type) along [010]"], "about": "The ballistic conductance counts the channels that are open along the current, with the atoms at rest. It's the most that this perfect periodic structure could pass, with ideal contacts, and isn't a resistivity: a real line conducts far less once it's longer than a mean free path, and roughness can scatter its surface's states most.", "method": "Plane-wave PAW DFT in VASP, in r²SCAN, PBEsol and RPBE, at 450 eV, with the datasets Si and Ni, about 11 Å of vacuum and no dipole correction. The structure is r²SCAN's, and in PBEsol and RPBE it's scaled evenly to that method's own bulk volume, without being relaxed again. The self-consistent run, which gives the work function, has a Gaussian smearing of 0.06 eV, and k-points that span 60 Å or more. In its fixed potential we took the bands and their slopes at 87 k-points in r²SCAN, on a mesh that is 5 times as fine near the Fermi level. Our own script then continued each level linearly across its cell of that mesh, found the chemical potential at 300 K, and averaged the number of open channels over the electrons' energies. The bulk's values are calculated likewise, along the same direction. The nominal diameter and cross-section are those of a cylinder that holds the conductor's atoms at the bulk's mean volume for an atom. The excess energy is at 0 K, over as much of the bulk crystal as its atoms make. 1 fΩ m² is 10⁻¹⁵ Ω m², and one quantum is 77.5 µS.", "structure_found_by": "Of the round cuts of about this diameter through the crystal, we took the one that breaks the fewest bonds for its girth and keeps near the formula, by a count of bonds and not by DFT. It keeps r²SCAN's bulk lattice along its axis, in the shortest repeat. PBEsol relaxed all its atoms, both as cut and from a shaken start with no symmetry. The shaken one ended no lower, to within 5 meV, so r²SCAN then relaxed the other. Longer repeats and other packings weren't searched, so it needn't be the lowest form, and a real wire might reconstruct or break up. r²SCAN's relaxation has 0.1 eV of smearing, and k-points that span 40 Å or more. With those it also tried a start with parallel moments and one with mixed signs. No moment of 0.1 μB stayed that lowers the cell by 3 meV, so the final runs start with no spin. r²SCAN was also searched again with its final run's settings, from parallel and mixed moments, and the lowest settled state is taken if it's over 3 meV lower, in that method alone and with no further relaxation.", "tests": "Our sums gave free electrons' exact conductance within 1% in one, two and three dimensions, but they can miscount at a node or a small gap, usually upwards, unless the mesh there is very fine. Several metals' bulk conductances are within about 1% of those that a second code, our DFT code, gave by another method, and CoSi's and CuAl2's within 3%. A finer mesh moved most tested bulks' by at most about 1%. In six wires, of Cu, Ru, Mo, NiAl, CoSi and NbAs, a cutoff of 600 eV, 5 Å more vacuum or denser k-points in the self-consistent run moved r²SCAN's conductance by at most 1.3%, its excess energy by 0.2% and its work function by 0.09 eV (2%). Two other settings matter more. ", "lab_check": "The conductance hasn't been checked against measurements. The work functions missed our check, on 24 clean faces of ten elements, in films of 1.5 nm or more, against Derry, Kern and Worth's recommended values (as arXiv:1902.07811 quotes them). On average r²SCAN's were 0.28 eV (5.9%) off, PBEsol's 0.20 eV (4.2%) and RPBE's 0.41 eV (8.7%), mostly too low, where our mark was 5%. Their changes between faces were 38 to 43% off, against a mark of 35%, though about 89% had the right sign.", "results": {"r²SCAN": {"ballistic_conductance_along": {"[010]": {"in_quanta_of_2e2_over_h": 3.77, "per_area_of_the_cross_section_per_fOhm_m2": 1.03, "the_bulk's_per_fOhm_m2": 0.566, "over_the_bulk's": 1.81, "quanta_with_the_chemical_potential_shifted_by_eV": {"-0.2": 1.59, "-0.1": 2.75, "+0.1": 4.72, "+0.2": 2.97}, "conductivity_over_the_bulk's_if_all_states_had_one_lifetime": 0.902}}, "density_of_states_at_the_chemical_potential_per_eV_and_atom_of_the_conductor": 0.691, "the_bulk's_density_of_states": 0.248, "work_function_eV": 4.58, "excess_energy_eV_per_atom": 1.073, "excess_energy_per_nominal_surface_J_m2": 2.18}, "PBEsol": {"lengths_scaled_by": 0.9976, "ballistic_conductance_along": {"[010]": {"in_quanta_of_2e2_over_h": 3.77, "per_area_of_the_cross_section_per_fOhm_m2": 1.03, "the_bulk's_per_fOhm_m2": 0.577, "over_the_bulk's": 1.79, "quanta_with_the_chemical_potential_shifted_by_eV": {"-0.2": 1.94, "-0.1": 2.76, "+0.1": 4.69, "+0.2": 2.86}, "conductivity_over_the_bulk's_if_all_states_had_one_lifetime": 0.892}}, "density_of_states_at_the_chemical_potential_per_eV_and_atom_of_the_conductor": 0.743, "the_bulk's_density_of_states": 0.258, "work_function_eV": 4.59, "excess_energy_eV_per_atom": 1.123, "excess_energy_per_nominal_surface_J_m2": 2.29}, "RPBE": {"lengths_scaled_by": 1.0158, "ballistic_conductance_along": {"[010]": {"in_quanta_of_2e2_over_h": 3.87, "per_area_of_the_cross_section_per_fOhm_m2": 1.02, "the_bulk's_per_fOhm_m2": 0.563, "over_the_bulk's": 1.81, "quanta_with_the_chemical_potential_shifted_by_eV": {"-0.2": 1.84, "-0.1": 2.71, "+0.1": 4.76, "+0.2": 2.85}, "conductivity_over_the_bulk's_if_all_states_had_one_lifetime": 0.927}}, "density_of_states_at_the_chemical_potential_per_eV_and_atom_of_the_conductor": 0.79, "the_bulk's_density_of_states": 0.276, "work_function_eV": 4.41, "excess_energy_eV_per_atom": 0.877, "excess_energy_per_nominal_surface_J_m2": 1.72}}, "agreement_on_the_conductance_per_area": {"[010]": {"range_across_methods_as_percent_of_their_mean": 1, "it_is": "above the bulk's in every method"}}, "inside_the_wire": {"about": "In r²SCAN. The shares of the conductance along [010] weigh each state by its projections on the atoms' spheres, which favour d orbitals.", "a_bond_joins_atoms_of_the_ideal_cut_within_A": 2.72, "percent_of_the_bulk's_bonds_lost": 39, "mean_change_in_a_bond's_length_percent": -3.4, "widest_distance_across_between_nuclei_A": 5.1, "percent_of_atoms_that_lost_a_bond": 88, "percent_of_the_conductance_on_those": 96}, "structure_in_r²SCAN": {"repeat_A": [[3.3378, 0.0, 0.0]], "currents'_directions": {"[010]": [1.0, 0.0, 0.0]}, "atoms_A": [["Si", 0.834, 3.707, 6.314], ["Ni", 0.834, 2.972, 8.531], ["Si", 2.503, 1.887, 7.392], ["Ni", 0.834, 5.543, 7.74], ["Si", 2.503, 4.468, 8.743], ["Ni", 2.503, 5.173, 6.095], ["Ni", 2.503, 2.67, 5.326], ["Si", 2.503, 6.981, 7.71]]}, "run_times": ["r²SCAN relaxation of a bulk crystal, in VASP, 2 runs (8 atoms): 88 to 351 s each on 16 vCPUs (AMD EPYC).", "r²SCAN bands of a bulk crystal, in VASP (8 atoms): 718 s on 32 vCPUs (AMD EPYC).", "PBEsol relaxation of a bulk crystal, in VASP, which ended unfinished (8 atoms): 273 s on 16 vCPUs (AMD EPYC).", "PBEsol relaxation of a bulk crystal, in VASP (8 atoms): 122 s on 16 vCPUs (AMD EPYC).", "PBEsol bands of a bulk crystal, in VASP (8 atoms): 364 s on 32 vCPUs (AMD EPYC).", "RPBE relaxation of a bulk crystal, in VASP, which ended unfinished (8 atoms): 314 s on 16 vCPUs (AMD EPYC).", "RPBE relaxation of a bulk crystal, in VASP (8 atoms): 87 s on 16 vCPUs (AMD EPYC).", "RPBE bands of a bulk crystal, in VASP (8 atoms): 421 s on 32 vCPUs (AMD EPYC).", "PBEsol relaxation of a wire, in VASP, 2 runs (8 atoms): 122 to 135 s each on 16 vCPUs (AMD EPYC).", "r²SCAN relaxation of a wire, in VASP (8 atoms): 86 s on 16 vCPUs (AMD EPYC).", "r²SCAN single point of a wire, in VASP, 4 runs (8 atoms): 241 to 412 s each on 16 vCPUs (AMD EPYC, Intel Xeon).", "r²SCAN bands of a wire, in VASP (8 atoms): 904 s on 16 vCPUs (AMD EPYC).", "r²SCAN single point of a bulk crystal, in VASP (8 atoms): 278 s on 16 vCPUs (AMD EPYC).", "PBEsol bands of a wire, in VASP (8 atoms): 337 s on 16 vCPUs (AMD EPYC).", "PBEsol single point of a bulk crystal, in VASP (8 atoms): 119 s on 16 vCPUs (AMD EPYC).", "RPBE bands of a wire, in VASP (8 atoms): 607 s on 16 vCPUs (AMD EPYC).", "RPBE single point of a bulk crystal, in VASP (8 atoms): 157 s on 16 vCPUs (AMD EPYC)."]}